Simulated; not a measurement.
{"formula": "Ra3Pa2O7", "space_group": "I4/mmm", "property": "band gap", "method": {"name": "HSE06, without phonons or spin–orbit coupling", "program": "dft", "known_error": "We have no test on such magnets, and in our tests on four magnetic dioxides of actinides HSE06 missed the measured gap by 0.3 eV on average."}, "notes": ["Whether the gap is direct is judged in the zone of the magnetic cell, which is twice as large as the crystal's primitive cell and folds its bands.", "HSE06 with spin–orbit coupling isn't set up here for magnets.", "Spin–orbit coupling, which is left out, splits a partly filled f shell, and may change this gap markedly.", "The remaining notes are on the crystal's structure and ground state.", "Nearly all the compounds of Ra from which the hull is built are copies of like elements' compounds, so a missing competing phase is likelier than usual.", "Few compounds of Pa have been made, so a missing competing phase is likelier than usual.", "A partly filled 5f shell has several states in r²SCAN, and a calculation can end in one that is up to 0.1 eV per atom above the lowest, with another gap and another ranking of the magnetic orders.", "r²SCAN can give a metal moments that are too large, or that the real one lacks, and can choose the wrong order."], "caution": "The crystal's structure or ground state is in some doubt; see the notes after the results.", "structure": {"cell": {"a": 4.524, "c": 22.924}, "sites": [["Ra", "2a", 0, 0, 0], ["Ra", "4e", 0, 0, 0.1874], ["Pa", "4e", 0, 0, 0.4009], ["O", "2b", 0, 0, 0.5], ["O", "4e", 0, 0, 0.3032], ["O", "8g", 0, 0.5, 0.0968]], "relaxed_in": "r²SCAN", "starting_structure": "a guess, made by putting other elements into a structure that a learned potential had relaxed, and scaling its cell"}, "values": {"band_gap_eV": 0.68, "gap_type": "indirect", "least_direct_gap_eV": 0.73, "band_gap_with_spin_orbit_eV": null, "sizes_of_the_largest_moments_within_atomic_spheres_μB": {"Pa": 0.75}}, "ground_state": {"method": "r²SCAN", "program": "dft", "energy_above_hull_meV_per_atom": 41, "band_gap_eV": 0.0, "band_gap_with_spin_orbit_eV": 0.0, "magnetic_order": "antiferromagnetic", "kind_of_order_is_decided_in_this_method": false}, "notes_on_the_results": {"notes": ["The structure was relaxed as a metal's, since r²SCAN leaves it no gap.", "The remaining notes are on the crystal's structure and ground state.", "The ground state's moments on protactinium are the spins alone, without the orbital moments that spin–orbit coupling brings. The real moments on protactinium, and their order, may be quite different, or they may vanish.", "The magnetic order is undecided, since the lowest states are too close to rank with confidence.", "r²SCAN puts the filled 5f levels of protactinium too high and the empty ones too low, which can close a gap. Such salts are usually insulators, so the real crystal may well have a gap."]}, "run_times": {"this_property": ["HSE06 single point with band energies, 3 runs (24 atoms, 15 k-points, spin-polarised): from 7.8 min (bands at 2 k-points) to 19 min (bands at 5 k-points) on 32 vCPUs (Intel Xeon), summing to 36 min.", "PBEsol+U single point, 2 runs (24 atoms, 9 k-points, spin-polarised): 40 to 75 s each on 4 vCPUs (Intel Xeon).", "PBEsol+U single point (24 atoms, 9 k-points, spin-polarised): 60 s on 16 vCPUs (Intel Xeon).", "PBEsol+U search for the lowest filling of the orbitals (24 atoms, 9 k-points, spin-polarised, light settings): 12 min on 4 vCPUs (Intel Xeon).", "Together these used 21 vCPU-hours."]}}